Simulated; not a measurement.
{"formula": "Cs2Cd2Te2S", "space_group": "C2/m", "property": "band gap under pressure", "method": {"name": "r²SCAN+rVV10, from cells of slightly less and more volume with the shape and atoms relaxed, at 0 K", "program": "dft", "known_error": "In our tests of r²SCAN on nine mostly stiff crystals without moments, the gap's dE/d ln V was on average 1.0 eV from the measured one and its dE/dP 7 meV per GPa, though a soft crystal's error per GPa can be many times that."}, "notes": ["The slopes leave out spin–orbit coupling, which can change them.", "The remaining notes are on the crystal's structure and ground state.", "The gap in r²SCAN+rVV10 is typically 20 to 30% too narrow, by our tests.", "With spin–orbit coupling a gap in r²SCAN+rVV10 is usually too narrow, so it needn't be nearer the real one than the gap without."], "caution": "Some of these results are doubtful; see the notes after them.", "values": {"gap_slope_with_pressure_meV_per_GPa": 29.7, "gap_slope_with_log_volume_eV": -0.63, "least_direct_gap_slope_with_log_volume_eV": -2.2, "hydrostatic_bulk_modulus_GPa": 21.1}, "structure": {"cell": {"a": 14.638, "b": 4.642, "c": 8.9, "beta": 121.45}, "sites": [["Cs", "4i", 0.4448, 0, 0.6827], ["Cd", "4i", 0.188, 0, 0.0717], ["Te", "4i", 0.1898, 0, 0.7424], ["S", "2a", 0, 0, 0]], "relaxed_in": "r²SCAN+rVV10", "starting_structure": "a calculated one from the Alexandria database"}, "ground_state": {"method": "r²SCAN+rVV10", "program": "dft", "energy_above_hull_meV_per_atom": 8, "band_gap_eV": 2.04, "band_gap_with_spin_orbit_eV": 1.91, "magnetic_order": "none"}, "notes_on_the_results": {"notes": ["With 2% less and more volume (steps of 0.02 in ln V), and the shape and atoms relaxed, the pressure changes by +0.45 and −0.40 GPa, which is a bulk modulus of 21.1 GPa. Each 1% of volume changes a by 0.35%, b by 0.23% and c by 0.45%, and the angles too.", "The r²SCAN+rVV10 gap changes by +12 meV when squeezed and by −13 meV when stretched, so dE/d ln V is −0.63 eV and dE/dP is 29.7 meV per GPa.", "The least direct gap changes by +44 meV when squeezed and by −44 meV when stretched, so its dE/d ln V is −2.20 eV and its dE/dP is 104.2 meV per GPa.", "A slope of under 1 eV in the volume is within the method's error, so even its sign is unsure."]}, "run_times": {"this_property": ["r²SCAN+rVV10 relaxation in a fixed cell, 7 runs (7 atoms, 189 k-points): from 5 s (1 step) to 31 s (5 steps) on 16 vCPUs, summing to 2.4 min.", "r²SCAN+rVV10 single point with band energies, 3 runs (7 atoms, 45 k-points): from 21 s to 25 s (both of those: bands at 39 k-points) on 4 vCPUs (Intel Xeon), summing to 68 s.", "Together these used 43 vCPU-minutes."]}}